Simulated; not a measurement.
{"formula": "BaNi(SeO3)2", "space_group": "C2/c", "property": "lattice thermal conductivity", "of": {"temperature_K": 600}, "method": {"name": "the phonons' Boltzmann equation with three-phonon, four-phonon and isotope scattering but none by spins, and wave-like tunnelling between branches, on forces from r²SCAN+U", "program": "The DFT code, phono3py 4.13 and FourPhonon 1.3, with our own scripts for the force constants", "known_error": "In our tests near 300 K, some in PBEsol, crystals that were too anharmonic for this method or had imaginary modes came out at 0.3 to 4 times the measured value."}, "notes": ["The crystal is taken as perfectly ordered, and any mixing of its elements on one kind of site, as in a solid solution, would usually lower the conductivity, and greatly if their masses differ widely.", "The forces are those of the ferromagnetic state that was calculated, at 0 K. Heat that the spins carry is left out, and so is their scattering of phonons. That scattering would lower the lattice's part, above all where the spins are disordered. In our test at 300 K, MnF₂, MnO and MnTe, and NiO and Fe₂O₃ with a U, came out at 0.7 to 1.4 times their measured conductivities, but Cr₂O₃ at 3.4 times.", "Wavevectors q are in the reciprocal axes of the conventional cell.", "The remaining notes are on the crystal's structure and ground state.", "In our tests on oxides of divalent Mn or Ni, the gap in r²SCAN with a U was mostly too narrow, by up to 1.8 eV.", "r²SCAN+U can choose the wrong magnetic order, or give one to a crystal that really has none."], "caution": "Some of these results are doubtful; see the notes after them.", "structure": {"cell": {"a": 7.824, "b": 5.202, "c": 15.921, "beta": 97.52}, "sites": [["Ba", "4e", 0, 0.0185, 0.25], ["Ni", "4a", 0, 0, 0], ["Se", "8f", 0.1619, 0.4965, 0.4104], ["O", "8f", 0.0676, 0.209, 0.906], ["O", "8f", 0.0062, 0.2949, 0.0811], ["O", "8f", 0.189, 0.4592, 0.3084]], "relaxed_in": "r²SCAN+U (U = 2.4 eV on Ni)", "starting_structure": "a calculated one from the Open Quantum Materials Database"}, "values": {"conductivity_W_per_m_K": null}, "ground_state": {"method": "r²SCAN+U", "program": "dft", "energy_above_hull_meV_per_atom": 68, "magnetic_order": "ferromagnetic", "kind_of_order_is_decided_in_this_method": false}, "notes_on_the_results": {"notes": ["Those differ slightly, which adds to the error of any difference between the runs, and can by itself fail a check.", "The conductivity isn't settled, since at 600 K the calculated widths of its phonons are on average 10.8% of their frequencies, and we trust this perturbation theory only up to 8%. Without four-phonon scattering, whose calculated rates are unsure once they are so high, the mean width would be 6.3%. The fitted force constants give no imaginary phonon.", "The solution itself came to 0.89 W/(m K), as a mean over directions. That and the figures below may be far off, and count as no values. In our tests, crystals that were too anharmonic mostly came out at 0.4 to 0.9 times their measured conductivities, but CuI at 4 times. The force constants were fitted to the forces in 70 randomly displaced supercells, with Born charges found by perturbation theory with PBEsol+U, on the crystal as relaxed in that, with a U of 6.2 eV on Ni.", "By direction, the solution came to 0.66 W/(m K) along a, 1.08 along b and 1.00 along c, and its principal values are 0.45, 1.08 and 1.13. The lowest lies 26° from the normal to b and c.", "The heat capacity is 2.38 MJ/(m³ K). In displacements as large as classical thermal motion's, the cubic forces are 24% of the harmonic ones. The strongest bonds set that figure, which says little of a loosely held atom. Over all the modes, most of which carry little heat, the phonons' widths are on average 10.8% of their frequencies, and would be 6.3% without four-phonon scattering. Four-phonon collisions make 34% of the scattering of those that carry the heat.", "Half of the heat is carried by phonons below 46 cm⁻¹, and nine tenths below 248, in a spectrum that reaches 843 and whose widest gap runs from 534 to 708. Half is carried by free paths of over 3.4 nm, in modes that hold 0.92% of the heat capacity. Half is carried by phonons that are faster than 2.0 km/s, and half by those that live longer than 1.7 ps. These medians follow whichever modes still carry the heat, so more scattering can raise them. Those figures are of the mean over directions. In the worst one, half of the heat is carried by modes that hold 0.42% of the heat capacity, and the carriers' velocities have a median component that way of 1.3 km/s, and their lifetimes a median of 1.8 ps. In the best, those are 0.29%, 2.0 km/s and 2.0 ps.", "By frequency, in steps of 50 cm⁻¹ from zero, the shares of the heat are 54, 21, 7, 6, 2, 2, 1, 1, 1 and 2%, with 4% above 500. By branch, counted from the lowest at each wavevector, the first 6 carry 13, 19, 11, 11, 8 and 3%, and the other 54 together 35%.", "These are the 8 modes with the largest shares of the heat on this mesh of 378 wavevectors, each with its number of equivalent wavevectors, its frequency, speed and lifetime, and their joint share: branch 4 at q = (0, 0, 1/3), ×2, 33 cm⁻¹, 4.5 km/s, 5.0 ps, 3.3%; branch 3 at q = (1/7, 0, 0), ×2, 23 cm⁻¹, 4.2 km/s, 7.0 ps, 3.1%; branch 2 at q = (0, 0, 1/3), ×2, 19 cm⁻¹, 2.6 km/s, 11 ps, 2.5%; branch 2 at q = (1/7, 0, 0), ×2, 13 cm⁻¹, 2.1 km/s, 22 ps, 2.4%; branch 1 at q = (0, 1/9, 0), ×2, 15 cm⁻¹, 2.0 km/s, 15 ps, 2.0%; branch 5 at q = (0, 1/9, 1/3), ×4, 46 cm⁻¹, 4.2 km/s, 2.0 ps, 1.9%; branch 5 at q = (1/7, 0, −1/3), ×2, 44 cm⁻¹, 4.0 km/s, 3.8 ps, 1.8%; branch 4 at q = (1/7, 0, 1/3), ×2, 34 cm⁻¹, 4.0 km/s, 4.4 ps, 1.7%. The modes nearest Γ also stand for the longer waves that the mesh misses, so their shares, and those of the lowest frequencies, depend on the mesh. The four-phonon rates are sampled at random, so the lifetime and share of a mode that is scattered mostly that way can be far off.", "It would be 31% higher without four-phonon scattering, the same with one isotope of each element, and the same by relaxation times. Tunnelling between modes gives 52% of it, or 0.46 W/(m K), which is left out of the shares of the heat above. Our own correction for the longest sound waves, which phono3py's mesh samples poorly, gives 7% of the conductivity. In grains of 100 nm, whose walls scatter every phonon, it is 0.85 W/(m K), or 96% as much. That includes 0.46 W/(m K) of tunnelling, which was calculated again with the walls' scattering added to the modes' widths. Of the heat in those grains, tunnelling aside, half is carried below 49 cm⁻¹ and nine tenths below 257, and the lowest three branches carry 40%. With tunnelling, the conductivity within such a grain is 0.62 W/(m K) along a, 1.06 along b and 0.95 along c. Tunnelling isn't calculated again for the mean values without four-phonon scattering and with one isotope of each element, but is held at 0.46 W/(m K).", "By the fitted force constants, the lowest optical mode at Γ is 36 cm⁻¹, moving the atoms mostly along a, with 56% of its kinetic energy on Ba, 25% on Se and 19% on O; and the lowest mode of the waves that double the cell, at q = (0, 0, 1/2), is 20 cm⁻¹, moving the atoms mostly along a, with 35% of its kinetic energy on Ba, 33% on Se, 20% on O and 12% on Ni. Under 40 cm⁻¹ the fit can be off by tens of cm⁻¹, and can hide a weak instability. A mode can be low because its atoms are heavy, so these shares needn't show which atom is held most loosely.", "At 600 K its phonons are strongly damped. Heat then also shifts their frequencies, which is left out, and can change the value by a third or more.", "A separate calculation of its harmonic spectrum, by frozen waves, found no imaginary mode at its own wavevectors.", "The remaining notes are on the crystal's structure and ground state.", "The crystal lies 68 meV per atom above another structure of this formula, one built by analogy with a form of BaCoSe₂O₆, in space group Pnma.", "The magnetic order is undecided, since the lowest states are too close to rank with confidence."]}, "run_times": {"this_property": ["Drawing of randomly displaced supercells: 3 s on 4 vCPUs (Intel Xeon).", "r²SCAN+U single point, 74 runs (spin-polarised): from 11 s (60 atoms, 3 k-points) to 3.6 min (100 atoms, 2×2×2 k-mesh) on 16 vCPUs, summing to 48 min.", "PBEsol+U single point, 6 runs (20 atoms, spin-polarised): from 11 s (16 k-points, light settings) to 33 s (30 k-points) on 4 vCPUs (Intel Xeon), summing to 2.2 min.", "PBEsol+U single point (20 atoms, 128 k-points, spin-polarised): 11 s on 16 vCPUs (AMD EPYC).", "PBEsol+U search for the lowest filling of the orbitals, 2 runs (20 atoms, 9 k-points, spin-polarised, light settings): 24 s to 2.4 min each on 4 vCPUs (Intel Xeon).", "PBEsol+U single point, 2 runs (20 atoms, spin-polarised): 99 s (16 k-points, light settings) and 5.2 min (30 k-points) on 4 vCPUs (Intel Xeon).", "PBEsol+U relaxation (20 atoms, 30 k-points, spin-polarised, 7 steps): 13 s on 16 vCPUs (AMD EPYC).", "PBEsol+U single point with band energies, 2 runs (20 atoms, 128 k-points, spin-polarised): 10 s (bands at 5 k-points) and 18 s (bands at 78 k-points) on 16 vCPUs (AMD EPYC).", "PBEsol+U DFPT permittivity and Born charges with their ground state (20 atoms, 48 k-points, further k-points of its own for the field's response, spin-polarised): 2.0 min on 16 vCPUs (AMD EPYC).", "phono3py and FourPhonon, phonon Boltzmann transport with three-phonon scattering and randomly sampled four-phonon processes, after a fit of force constants to given forces (20 atoms, 378 three-phonon q-points): 7.7 min on 16 vCPUs (Intel Xeon).", "Together these used 16 vCPU-hours."]}}